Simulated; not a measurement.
{"material": "amorphous SiO₂/largely crystalline HfO₂ with an oxide layer of 75% Ge and 25% Po", "family": "dipole layers between amorphous silica and largely crystalline hafnia", "design": {"dopant": "Po", "codopant": "Ge", "share": 75}, "added_cations_1e14_per_cm2": {"Ge": 5.44, "Po": 1.81}, "method": "Learned potentials made this structure. NEP89 quenched the two films, and PET-MAD relaxed them, and then, with every mass set to 25 u, melted the middle of the stack at 5000 K, held it at 3200 K for 4.5 ps, cooled it to 1400 K in 9 ps and then to 100 K, and relaxed it. r²SCAN at 500 eV (PAW, Γ point, dipole correction) then relaxed it for up to 12 steps, towards 0.12 eV/Å. Atoms tagged 0 stayed where the potentials put them, and those tagged 2 moved as one body. The undoped stacks' and crystalline oxides' values were calculated beforehand in the DFT code, with the same PAW files. A threshold shift is the vacuum step of a blank, which is the same stack with a layer of HfO₂, less this stack's.", "check_against_measurements": "This method missed its check: for six elements, differences between mean shifts were 0.32 V off, where 0.25 was allowed and predicting no change gives 0.44. That supports a large change's direction, and not its size. The other quantities are unchecked. No measured shift was compared for Ge. No measured shift was compared for Po.", "limits": "There is no silicon channel, gate metal or fixed charge, and the layer was put at the interface by hand. The potentials have no explicit long-range electrostatics. PET-MAD's energies favour large dipoles more than r²SCAN's do, so it probably exaggerates differences between layers. The slab's free faces can set its gap. The melt's height is fixed by an assumed volume for each oxide, which the added thickness mostly repeats.", "note": "This is one small glass. Its step scatters from glass to glass by 0.6 to 1.2 V, depending on the layer, so only the mean of many is a prediction. A state's shares are as the DFT code divides it among the atoms, and another division would give other shares.", "zero_of_the_shifts": "The blank only adds HfO₂ to HfO₂, which should shift nothing, yet its vacuum step lies 0.26 ± 0.05 V from that of the stack with no layer, for an unknown cause. So the zero of these shifts is unsure by about that much, and those from the blank were mostly more negative than the measured ones.", "threshold_shift_of_all_cells_V": {"mean": -0.609, "standard_error": 0.074, "cells": 126, "mean_from_the_stack_with_no_layer": -0.348}, "r2SCAN": {"vacuum_step_hafnia_less_silica_eV": -1.521, "slab_gap_eV": 3.566, "highest_filled_state_shares": {"Si": 0.01, "O": 0.87, "Hf": 0.03, "Ge": 0.01, "Po": 0.09}, "lowest_empty_state_shares": {"Si": 0.0, "O": 0.46, "Hf": 0.11, "Ge": 0.03, "Po": 0.4}, "threshold_shift_V": -0.501, "largest_force_left_eV_per_angstrom": 0.161, "dopants": {"Ge": {"effective_coordination_number": 4.08, "oxygen_bond_angstrom": 1.768, "share_of_its_oxygens_on_Si": 0.43, "share_of_its_oxygens_on_Hf": 0.33}, "Po": {"effective_coordination_number": 3.64, "oxygen_bond_angstrom": 2.085, "share_of_its_oxygens_on_Si": 0.29, "share_of_its_oxygens_on_Hf": 0.57}}, "Si_O_Si_bridges": 42, "oxygens_on_one_Si": 12, "O_O_bonds": 0}, "structure_from_the_learned_potentials": {"cell_angstrom": [10.5, 10.5, 29.0], "elements": "Si O Si O Si O Si Si O O O Si O Si O O O Si O O O O Si O Si O O O O Si O O O O O O Si Si Si Si Si O O O O O Si O O O O O O O O O Si O O O Si Si O O O Si O Si O O Si Si O O Hf Hf O O Hf O Hf O O O O Hf Hf O Hf O Hf O O Hf O O O O O Hf O Hf O O O O Hf O O O O Hf O O Hf O O Hf Hf O O Hf O Hf Hf O Hf O O O Hf O O O Hf O O O O O O Hf Hf O O Ge O O O O O O Po O Ge Ge O Ge Po O O Ge O O O Ge O O", "tags": "010100001111110111111101100110010010111010000111100000100001010011010010121221122121122112221112211121211111221211112211122212121221221222121222111111111111111111111111", "positions_angstrom": [[3.743, 9.258, 7.126], [4.941, 4.659, 10.482], [0.996, 9.025, 6.285], [5.568, 2.151, 10.992], [5.669, 6.847, 7.292], [3.729, 0.395, 7.34], [1.188, 6.043, 5.966], [9.689, 3.949, 5.734], [10.385, 0.304, 12.172], [1.389, 7.571, 10.158], [1.55, 10.154, 10.111], [8.589, 0.197, 8.636], [6.007, 10.109, 11.005], [10.174, 3.758, 10.997], [6.398, 7.084, 8.718], [6.834, 8.606, 12.834], [9.749, 9.968, 18.424], [6.467, 8.568, 11.263], [0.267, 4.444, 9.672], [8.842, 10.484, 10.192], [3.342, 3.409, 12.829], [0.952, 3.323, 11.875], [3.985, 4.706, 6.087], [6.728, 7.975, 15.406], [0.291, 3.674, 15.347], [5.349, 4.508, 5.161], [6.988, 3.467, 6.995], [9.352, 2.41, 10.751], [1.168, 3.016, 18.462], [10.188, 5.199, 8.4], [9.614, 4.097, 7.361], [2.345, 1.053, 12.197], [8.946, 6.193, 8.684], [3.477, 3.138, 6.325], [0.552, 6.71, 12.588], [4.702, 2.614, 8.407], [3.254, 3.806, 14.393], [1.398, 10.326, 11.732], [4.629, 3.078, 10.012], [4.295, 1.884, 7.022], [6.138, 0.952, 11.942], [2.595, 9.152, 5.977], [4.532, 5.652, 7.337], [8.241, 4.316, 5.029], [0.747, 9.041, 7.896], [3.06, 2.788, 10.337], [1.76, 7.368, 11.753], [8.341, 9.053, 8.204], [1.895, 8.901, 12.353], [8.18, 1.117, 5.99], [0.695, 7.567, 5.618], [9.844, 1.242, 8.0], [0.072, 10.287, 5.797], [0.232, 5.026, 5.148], [3.398, 5.41, 14.459], [2.716, 5.594, 5.562], [6.854, 4.629, 5.843], [5.634, 1.477, 6.21], [7.288, 1.22, 8.401], [4.925, 5.196, 16.65], [9.772, 1.103, 6.348], [9.099, 0.968, 11.43], [5.046, 8.304, 6.79], [3.22, 8.6, 8.52], [7.815, 7.979, 10.526], [7.975, 7.563, 8.958], [6.85, 6.189, 6.353], [1.732, 8.829, 9.178], [0.929, 5.877, 7.576], [10.278, 2.436, 5.55], [2.399, 2.627, 11.796], [7.044, 1.832, 6.905], [5.811, 1.074, 16.418], [2.998, 3.008, 21.958], [5.299, 1.467, 18.433], [1.749, 6.5, 23.545], [5.852, 4.754, 23.969], [3.364, 0.187, 15.382], [2.847, 10.108, 19.854], [0.602, 4.751, 23.971], [1.749, 3.002, 23.545], [4.168, 1.283, 20.253], [8.247, 3.002, 21.959], [6.859, 1.061, 19.679], [9.028, 2.298, 18.027], [9.661, 8.25, 22.441], [6.999, 3.002, 23.545], [6.905, 4.707, 20.086], [2.697, 3.09, 19.891], [0.604, 8.251, 23.965], [4.411, 8.254, 22.44], [5.526, 10.004, 22.155], [4.162, 4.699, 20.32], [5.376, 4.78, 18.63], [1.629, 4.862, 20.13], [0.604, 1.253, 23.968], [8.246, 6.505, 21.958], [9.381, 1.27, 20.309], [10.475, 4.588, 16.61], [5.432, 8.182, 18.619], [3.045, 4.756, 23.917], [7.975, 6.537, 19.854], [0.275, 6.499, 22.155], [4.035, 3.042, 18.355], [4.12, 8.354, 20.298], [1.417, 6.418, 18.182], [8.188, 9.875, 19.797], [9.341, 8.229, 20.339], [0.277, 3.003, 22.155], [2.995, 10.002, 21.957], [9.4, 6.492, 18.455], [9.662, 4.75, 22.442], [4.023, 6.563, 18.548], [6.591, 3.11, 18.168], [0.298, 1.213, 18.721], [8.29, 0.128, 15.651], [8.296, 1.256, 23.916], [1.748, 10.001, 23.542], [0.153, 8.129, 17.949], [1.597, 1.224, 20.261], [1.601, 8.484, 19.642], [9.662, 1.253, 22.441], [5.853, 1.252, 23.97], [6.997, 6.503, 23.544], [7.947, 2.938, 19.807], [3.046, 8.252, 23.915], [2.584, 6.682, 19.91], [3.046, 1.254, 23.91], [6.814, 8.329, 20.128], [8.293, 4.754, 23.913], [4.411, 4.754, 22.442], [9.397, 4.485, 20.151], [8.297, 8.253, 23.917], [8.246, 10.004, 21.96], [0.2, 4.858, 18.574], [5.525, 3.003, 22.156], [2.996, 6.503, 21.958], [5.854, 8.255, 23.968], [9.406, 8.208, 16.388], [0.273, 10.002, 22.155], [1.856, 3.363, 15.094], [4.414, 1.252, 22.439], [7.0, 10.003, 23.546], [5.525, 6.505, 22.154], [1.665, 8.521, 16.578], [4.745, 1.198, 15.005], [10.154, 4.391, 14.062], [7.738, 1.116, 12.305], [5.803, 5.977, 13.08], [3.041, 6.379, 11.865], [8.508, 6.585, 13.903], [5.401, 0.868, 13.401], [3.327, 6.355, 16.352], [1.961, 0.196, 17.952], [6.887, 7.195, 13.833], [7.893, 8.993, 16.288], [4.292, 8.255, 16.575], [2.998, 9.652, 16.76], [8.097, 2.069, 16.169], [5.207, 7.6, 10.944], [9.176, 4.854, 11.654], [4.749, 6.046, 11.607], [4.296, 10.049, 18.25], [4.409, 2.904, 15.086], [7.1, 9.318, 17.852], [9.72, 5.719, 13.062], [6.552, 6.512, 18.369], [10.052, 2.207, 15.495]]}, "structure_after_r2SCAN": {"cell_angstrom": [10.5, 10.5, 29.0], "elements": "Si O Si O Si O Si Si O O O Si O Si O O O Si O O O O Si O Si O O O O Si O O O O O O Si Si Si Si Si O O O O O Si O O O O O O O O O Si O O O Si Si O O O Si O Si O O Si Si O O Hf Hf O O Hf O Hf O O O O Hf Hf O Hf O Hf O O Hf O O O O O Hf O Hf O O O O Hf O O O O Hf O O Hf O O Hf Hf O O Hf O Hf Hf O Hf O O O Hf O O O Hf O O O O O O Hf Hf O O Ge O O O O O O Po O Ge Ge O Ge Po O O Ge O O O Ge O O", "tags": "010100001111110111111101100110010010111010000111100000100001010011010010121221122121122112221112211121211111221211112211122212121221221222121222111111111111111111111111", "positions_angstrom": [[3.743, 9.258, 7.126], [4.926, 4.518, 10.57], [0.996, 9.025, 6.285], [5.568, 1.974, 10.991], [5.669, 6.847, 7.292], [3.729, 0.395, 7.34], [1.188, 6.043, 5.966], [9.689, 3.949, 5.734], [10.356, 0.131, 12.198], [1.474, 7.477, 10.104], [1.508, 10.07, 10.132], [8.584, 0.18, 8.622], [6.047, 9.922, 11.032], [10.234, 3.629, 11.025], [6.398, 7.084, 8.718], [6.964, 8.39, 12.859], [9.995, 9.352, 18.533], [6.523, 8.395, 11.302], [0.196, 4.452, 9.719], [8.832, 10.407, 10.166], [3.473, 3.115, 12.832], [1.048, 3.244, 11.875], [3.985, 4.706, 6.087], [6.858, 7.784, 15.442], [0.363, 3.405, 15.238], [5.349, 4.508, 5.161], [6.988, 3.467, 6.995], [9.478, 2.256, 10.729], [1.441, 2.389, 18.539], [10.188, 5.199, 8.4], [9.614, 4.097, 7.361], [2.32, 0.897, 12.232], [8.946, 6.193, 8.684], [3.477, 3.138, 6.325], [0.396, 6.708, 12.372], [4.702, 2.614, 8.407], [3.291, 3.318, 14.425], [1.371, 10.188, 11.753], [4.641, 2.952, 10.042], [4.295, 1.884, 7.022], [6.16, 0.779, 11.938], [2.595, 9.152, 5.977], [4.532, 5.652, 7.337], [8.241, 4.316, 5.029], [0.747, 9.041, 7.896], [3.08, 2.608, 10.333], [1.753, 7.266, 11.712], [8.323, 9.038, 8.172], [1.905, 8.775, 12.349], [8.18, 1.117, 5.99], [0.695, 7.567, 5.618], [9.844, 1.242, 8.0], [0.072, 10.287, 5.797], [0.232, 5.026, 5.148], [3.457, 4.909, 14.594], [2.716, 5.594, 5.562], [6.854, 4.629, 5.843], [5.634, 1.477, 6.21], [7.288, 1.22, 8.401], [5.102, 4.586, 16.734], [9.772, 1.103, 6.348], [9.118, 0.848, 11.429], [5.046, 8.304, 6.79], [3.22, 8.6, 8.52], [7.867, 7.887, 10.522], [7.982, 7.553, 8.937], [6.85, 6.189, 6.353], [1.734, 8.783, 9.169], [0.929, 5.877, 7.576], [10.278, 2.436, 5.55], [2.444, 2.45, 11.799], [7.044, 1.832, 6.905], [5.958, 0.586, 16.41], [3.228, 2.376, 22.027], [5.549, 0.826, 18.492], [1.98, 5.868, 23.614], [6.083, 4.123, 24.038], [3.557, -0.434, 15.419], [3.078, 9.486, 19.926], [0.833, 4.119, 24.04], [1.98, 2.37, 23.614], [4.408, 0.65, 20.309], [8.478, 2.37, 22.028], [7.11, 0.471, 19.757], [9.322, 1.738, 18.028], [9.892, 7.618, 22.51], [7.23, 2.371, 23.614], [7.146, 4.088, 20.133], [2.954, 2.455, 19.963], [0.836, 7.619, 24.034], [4.642, 7.622, 22.509], [5.757, 9.372, 22.224], [4.406, 4.053, 20.386], [5.609, 4.164, 18.69], [1.877, 4.235, 20.201], [0.835, 0.621, 24.037], [8.477, 5.874, 22.027], [9.616, 0.671, 20.369], [10.626, 3.931, 16.722], [5.663, 7.572, 18.686], [3.276, 4.124, 23.986], [8.209, 5.922, 19.915], [0.506, 5.867, 22.224], [4.294, 2.401, 18.423], [4.357, 7.752, 20.364], [1.658, 5.786, 18.246], [8.42, 9.269, 19.88], [9.572, 7.602, 20.395], [0.508, 2.371, 22.223], [3.226, 9.37, 22.026], [9.643, 5.864, 18.529], [9.893, 4.119, 22.511], [4.274, 5.943, 18.662], [6.853, 2.489, 18.217], [0.536, 0.603, 18.802], [8.65, -0.263, 15.865], [8.527, 0.624, 23.985], [1.979, 9.369, 23.611], [0.355, 7.512, 18.02], [1.827, 0.586, 20.341], [1.834, 7.858, 19.7], [9.893, 0.621, 22.51], [6.084, 0.621, 24.039], [7.228, 5.872, 23.613], [8.202, 2.321, 19.872], [3.277, 7.621, 23.984], [2.814, 6.058, 19.99], [3.276, 0.622, 23.979], [7.051, 7.714, 20.178], [8.524, 4.122, 23.982], [4.642, 4.122, 22.51], [9.646, 3.853, 20.227], [8.528, 7.621, 23.986], [8.476, 9.372, 22.028], [0.44, 4.215, 18.657], [5.756, 2.371, 22.225], [3.227, 5.871, 22.027], [6.085, 7.624, 24.036], [9.542, 7.672, 16.508], [0.504, 9.37, 22.224], [1.848, 2.807, 14.98], [4.644, 0.621, 22.508], [7.23, 9.371, 23.615], [5.756, 5.873, 22.222], [1.863, 7.915, 16.65], [4.836, 0.711, 15.042], [10.759, 4.681, 14.259], [7.751, 1.017, 12.286], [5.728, 5.845, 13.203], [3.015, 6.266, 11.956], [8.48, 6.202, 14.004], [5.443, 0.569, 13.394], [3.51, 5.761, 16.475], [2.189, -0.416, 18.015], [6.939, 6.986, 13.87], [8.111, 8.602, 16.386], [4.474, 7.641, 16.656], [3.208, 9.048, 16.82], [8.251, 1.66, 16.243], [5.263, 7.414, 11.024], [9.215, 4.535, 11.894], [4.726, 5.895, 11.699], [4.52, 9.438, 18.309], [4.377, 2.38, 15.167], [7.289, 8.846, 17.952], [9.829, 5.583, 13.136], [6.794, 5.912, 18.416], [9.775, 2.201, 14.971]]}, "run_times": ["melt and quench of 2 cells with the learned potential PET-MAD, 64 runs (168 atoms): 3,401 to 5,595 s each on 4 vCPUs (AMD EPYC, Intel Xeon).", "r²SCAN relaxation, 128 runs (168 atoms): 415 to 2,333 s each on 16 vCPUs (AMD EPYC, Intel Xeon).", "HSE06 single point, 4 runs (168 atoms): 967 to 1,011 s each on 16 vCPUs (AMD EPYC)."]}